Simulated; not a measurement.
{"formula": "BaTiGe2O7", "space_group": "C2", "property": "Seebeck coefficient against doping and temperature", "of": {"carriers": "holes"}, "method": {"name": "Boltzmann equation at a constant relaxation time, on r²SCAN's bands with spin–orbit coupling", "program": "The DFT code and BoltzTraP2 26.3.1", "known_error": "In our only tests with gaps over 1 eV in r²SCAN, on three oxides and TiCoSb, whose gaps reach 2.2 eV, it fell short of all 14 measured coefficients, typically by a third."}, "notes": ["BoltzTraP2 interpolated the bands from 182 k-points that symmetry leaves distinct, and misses further points near the edges by about 1 meV.", "Each mass is that of one parabolic band with as many holes and the same conductivity or Seebeck coefficient.", "The values without an axis are for grains of all orientations side by side. In so low a symmetry the axes are the conductivity's principal ones, which are found anew at each doping and temperature.", "While one sign of carrier conducts, the coefficient depends on how the relaxation time changes with energy, and not on its length. The second set of values has scattering in proportion to the density of states, which in doped crystals missed measurements by more, nearly always falling short, and sometimes had the wrong sign.", "Doping only moves the Fermi level in the static crystal's bands, which is crude at 10²¹ per cm³. Phonon drag and polarons are left out, and whether the crystal can be so doped or so heated isn't calculated.", "The remaining notes are on the crystal's structure and ground state.", "In a wide-gap oxide of Ti, V, Nb, Ta, Mo or W, the gap in r²SCAN is typically 0 to 15% below the measured edge of absorption, by our tests."], "caution": "Some of these results are doubtful; see the notes after them.", "structure": {"cell": {"a": 7.192, "b": 8.562, "c": 4.822, "beta": 97.46}, "sites": [["Ba", "2a", 0, 0, 0], ["Ti", "2a", 0, 0.5739, 0], ["Ge", "4c", 0.2195, 0.2576, 0.4371], ["O", "2b", 0, 0.1707, 0.5], ["O", "4c", 0.1369, 0.7589, 0.2498], ["O", "4c", 0.1584, 0.4238, 0.228], ["O", "4c", 0.189, 0.614, 0.7707]], "relaxed_in": "r²SCAN", "starting_structure": "a guess, made by putting other elements into a known structure and scaling its cell"}, "values": {"net_doping_per_cm3": [1e+18, 1e+19, 1e+20, 1e+21], "seebeck_coefficient_microvolt_per_K": {"300 K": [653, 456, 265, 118], "600 K": [765, 567, 371, 186], "900 K": [815, 616, 418, 224]}, "seebeck_coefficient_with_scattering_by_density_of_states_microvolt_per_K": {"300 K": [570, 372, 182, 32], "600 K": [678, 480, 284, 104], "900 K": [742, 544, 346, 156]}, "seebeck_coefficient_by_axis_microvolt_per_K": {"best conducting": {"300 K": [658, 460, 269, 121], "600 K": [768, 570, 373, 187], "900 K": [814, 616, 418, 223]}, "second": {"300 K": [637, 440, 248, 100], "600 K": [745, 547, 350, 167], "900 K": [797, 599, 401, 208]}, "third": {"300 K": [700, 503, 315, 153], "600 K": [812, 614, 417, 226], "900 K": [857, 659, 461, 265]}}, "conductivity_over_relaxation_time_1e18_per_ohm_m_s": {"300 K": [0.012, 0.12, 1.2, 9.3], "600 K": [0.0079, 0.079, 0.78, 6.8], "900 K": [0.0056, 0.056, 0.55, 5.1]}, "conductivity_over_relaxation_time_by_axis_1e18_per_ohm_m_s": {"best conducting": {"300 K": [0.021, 0.21, 2.0, 17], "600 K": [0.014, 0.14, 1.4, 12], "900 K": [0.01, 0.1, 1.0, 9.2]}, "second": {"300 K": [0.012, 0.12, 1.2, 8.3], "600 K": [0.0071, 0.071, 0.7, 5.7], "900 K": [0.0046, 0.046, 0.45, 4.0]}, "third": {"300 K": [0.0024, 0.024, 0.24, 2.7], "600 K": [0.0024, 0.024, 0.24, 2.3], "900 K": [0.0021, 0.021, 0.2, 2.0]}}, "fermi_level_below_the_valence_band_top_eV": {"300 K": [-0.13, -0.07, -0.01, 0.08], "600 K": [-0.33, -0.22, -0.09, 0.04], "900 K": [-0.57, -0.39, -0.21, -0.02]}, "conductivity_mass_in_electron_masses": {"300 K": [2.4, 2.4, 2.4, 3.0], "600 K": [3.5, 3.6, 3.6, 4.1], "900 K": [5.0, 5.0, 5.1, 5.6]}, "seebeck_mass_in_electron_masses": {"300 K": [3.5, 3.5, 3.6, 4.4], "600 K": [4.1, 4.1, 4.1, 4.2], "900 K": [4.0, 4.0, 4.0, 3.9]}, "highest_power_factor_over_relaxation_time_1e10_W_per_m_K2_s": {"300 K": 13, "600 K": 24, "900 K": 26}, "doping_at_that_power_factor_per_cm3": {"300 K": 9e+20, "600 K": 1e+21, "900 K": 1e+21}, "seebeck_coefficient_at_that_power_factor_microvolt_per_K": {"300 K": 124, "600 K": 186, "900 K": 224}, "gap_of_these_bands_eV": 3.24}, "ground_state": {"method": "r²SCAN", "program": "dft", "energy_above_hull_meV_per_atom": 111, "magnetic_order": "none"}, "notes_on_the_results": {"notes": ["The bands have a gap of 3.24 eV, against a gap of 3.25 eV without spin–orbit coupling.", "Within 0.3 eV of their top, the valence bands have maxima at the zone-boundary point k = (0, 1, 0.5) (one valley), at Γ (one valley, 0.08 eV lower), at a point near k = (0.15, 0.01, −0.08) (2 valleys, in one spin–orbit branch, 0.20 eV lower), at Γ (one valley, in one spin–orbit branch, 0.22 eV lower) and further off at other points. Here k is in the reciprocal axes of the conventional cell. Valleys with a barrier of under 15 meV between them count as one. Where the coupling parts the spins, a valley that is named for a point may lie beside it.", "The highest power factor is sought among the dopings of 10¹⁷ to 10²¹ per cm³ that give the coefficient the carriers' own sign, and leave the Fermi level within 0.5 eV of the gap. At 600 and 900 K it is still rising at one of those limits."]}, "run_times": {"this_property": ["r²SCAN+SOC single point with band energies, 2 runs (11 atoms, 64 k-points): 25 s (bands at 89 k-points) and 39 s (bands at 129 k-points) on 16 vCPUs (Intel Xeon).", "BoltzTraP2, band interpolation and Boltzmann transport (11 atoms, 22 bands, 182 irreducible k-points): 10 s on 4 vCPUs (Intel Xeon).", "BoltzTraP2, band interpolation and search for valleys (11 atoms, 22 bands, 182 irreducible k-points): 3 s on 4 vCPUs (Intel Xeon).", "Together these used 18 vCPU-minutes."]}}